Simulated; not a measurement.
{"formula": "AuSn2Sb2", "space_group": "Pbam", "property": "optical response and colour of a metal", "method": {"name": "r²SCAN+rVV10", "program": "dft", "known_error": "In our tests on 21 metals, its reflectance near 633 nm missed the measured one by 4 percentage points in the median, but by 19 to 28 in copper, TiN and AuAl₂, and in an earlier test by 38 in VN."}, "notes": ["The spectrum is that of independent particles, without local fields or spin–orbit coupling. The free electrons' damping isn't calculated, but taken as 0.1 eV. The transitions between bands are smeared by 0.1 eV, and their lifetimes, which would smooth peaks and dips, are left out.", "A reflectance is a flat surface's at normal incidence, and the colour is that of its mirror reflection in daylight. They and ε are means over polarisations. The film is free-standing and has that mean ε, and the sunlight is AM1.5G. The sphere is far smaller than the wavelength, and a value for a range is a mean over photon energy.", "r²SCAN+rVV10 puts the filled d bands of Au too high, so any transitions from them begin too low, in a true metal by some tenths of an eV.", "The lowest plasmon is taken as the first energy at which ε₁ rises through zero with an ε₂ under 2, or under 5 if that zero is sharp. The strongest peak of energy loss can lie far higher. Over 8 eV ε₁ often grazes zero, so the plasmon can be many eV wide, and another zero could have counted. Its energy hasn't been tested against measurement."], "values": {"unscreened_plasma_energy_of_free_electrons_eV": 6.09, "least_unscreened_plasma_energy_over_polarisations_eV": 5.06, "polarisation_of_plasmon_and_onset": "along c", "lowest_plasmon_eV": 14.08, "interband_onset_eV": null, "reflectance_percent": {"450 nm": 74, "550 nm": 74, "633 nm": 73, "650 nm": 73}, "permittivity_at_633_nm": {"ε1": -19, "ε2": 29}, "interband_ε2": {"0.5 eV": 124, "0.75 eV": 81, "1 eV": 62, "1.25 eV": 46, "1.5 eV": 38, "2 eV": 28, "3 eV": 13, "5 eV": 4.1}, "plasmonic_quality_−ε1/ε2_at_633_nm": 0.65, "colour_CIELAB": {"L*": 89, "a*": 0, "b*": -1, "C*": 1}, "sunlight_absorbed_by_an_opaque_piece_percent": 24, "daylight_through_a_10_nm_film_percent": 13, "width_of_hyperbolic_range_eV": 0.0, "absorption_of_a_small_sphere_in_water_um2_per_um3": {"400 to 700 nm": 8.3, "700 to 1350 nm": 2.5}, "mean_interband_ε2_from_800_to_2500_nm": 65}, "structure": {"cell": {"a": 5.904, "b": 11.233, "c": 3.922}, "sites": [["Au", "2a", 0, 0, 0], ["Sn", "4g", 0.1626, 0.3296, 0], ["Sb", "4h", 0.2374, 0.6231, 0.5]], "relaxed_in": "r²SCAN+rVV10", "starting_structure": "a calculated one from the Alexandria database"}, "ground_state": {"method": "r²SCAN+rVV10", "program": "dft", "energy_above_hull_meV_per_atom": 134, "magnetic_order": "none"}, "notes_on_the_results": {"notes": ["The free electrons' plasma energy is 6.09 eV (5.6 along a, 5.1 along b and 7.4 along c). The plasmon is given for light polarised along c, where the crystal conducts best. With the transitions between bands, the lowest plasmon lies at 14.08 eV, where that polarisation's ε₁ rises through zero and ε₂, with the free electrons' part, is 0.59.", "For light polarised along c, the ε₂ of the transitions between bands is already over 1 at 0.3 eV, the lowest energy that is looked at, so no onset is given. A clear window, in which it stays under 1 just above the plasmon, is looked for only where the plasmon lies under 5 eV.", "At 633 nm, by axis, ε is −15 + 31i along a, −8.6 + 33i along b and −32 + 23i along c. Depending on the polarisation, it reflects 70% along a, 66% along b and 83% along c, a contrast of 17 points.", "The absorption of a small sphere of it in water has no strong, clear peak between 0.5 and 5 eV, but rises to 97 μm² per μm³ by 5 eV. The sphere's plasmon needs ε₁ near −3.5 and a small ε₂."]}, "run_times": {"this_property": ["r²SCAN+rVV10 single point with independent-particle optics (10 atoms, 240 k-points, 120-point k-mesh for the optics, 152 bands, k·p interpolation between the k-points): 2.0 min on 4 vCPUs (Intel Xeon)."]}}